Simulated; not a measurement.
{"formula": "Fe4Pd15Zn", "space_group": "P4/mmm", "property": "orbital make-up of the electronic states", "method": {"name": "r²SCAN, with Löwdin's projections of the states", "program": "our DFT code", "known_error": "In our tests on 61 crystals, our DFT code and VASP agreed within 0.05 eV on a centre and 1 point on a share nine times in ten, but another choice of orbitals often changes a share by 10 to 60% of itself, and typically moves a centre by 0.1 eV, or by 0.3 for an early metal's d and 0.7 for a metal's p."}, "notes": ["Our DFT code projects the states on free atoms' orbitals, made orthogonal by Löwdin's method, and our own script averages over energy, so counts and shares are approximate.", "A shell's centre is the mean energy of the middle 80% of its filled states, over all its element's atoms, and its marks are the means around their 10% and 90% points. Its count includes its share of the bonds, so a formally empty shell has one too.", "In our tests against measurement (in arXiv:1505.05245 and arXiv:2007.11150), r²SCAN put the d states of Zn and Cd 1.6 to 3.2 eV too high.", "Energies are from the Fermi level, and states are counted down to −12 eV, or −17 for Zn 3d. A shell may have gaps between its marks, so its centre is a mean and needn't be a level. Weight in a distant band can pull a mark far out, and the centre too.", "Densities of states are of both spins, and are converged to about 5%, except beside narrow peaks and in dips. Those at the Fermi level are averaged over about 0.1 eV, so beside a steep edge they take in its tail.", "The rest of the states lies in shells that aren't named, such as most elements' outer s, or in no orbital, as between the atoms. Most metals' empty p shells aren't projected on, so their neighbours' counts and shares take in part of that weight.", "The remaining notes are on the crystal's structure and ground state.", "r²SCAN puts the magnetic metals Cr, Fe and Co too low in energy beside many of their compounds, so one that has been made can seem unstable, most of all where that element is among its competing phases.", "r²SCAN can give a metal moments that are too large, or that the real one lacks, and can choose the wrong order."], "values": {"filled_shells": {"Fe 3d": {"electrons_per_atom": 6.3, "centre_eV": -4.05, "lower_mark_eV": -5.5, "upper_mark_eV": -1.3}, "Pd 4d": {"electrons_per_atom": 9.3, "centre_eV": -2.9, "lower_mark_eV": -5.0, "upper_mark_eV": -1.0}, "Zn 3d": {"electrons_per_atom": 10.0, "centre_eV": -6.98, "lower_mark_eV": -7.1, "upper_mark_eV": -6.3}}, "states_at_the_fermi_level_per_eV_per_atom": 0.61, "mean_states_per_eV_per_atom_in_ranges_from_the_fermi_level": {"−1.5 to 0 eV": 1.12, "−0.3 to 0 eV": 0.78, "0 to 0.3 eV": 0.47, "0 to 1.5 eV": 0.76}, "shares_at_the_fermi_level_percent": {"Pd 4d": 72, "Fe 3d": 11, "the rest": 17}, "states_at_the_fermi_level_per_eV_per_atom_of_its_element": {"Fe 3d": 0.35, "Pd 4d": 0.58, "Zn 3d": 0.012}}, "structure": {"cell": {"a": 3.863, "c": 19.299}, "sites": [["Fe", "2g", 0, 0, 0.1979], ["Fe", "2g", 0, 0, 0.3999], ["Pd", "1c", 0.5, 0.5, 0], ["Pd", "2e", 0, 0.5, 0.5], ["Pd", "2h", 0.5, 0.5, 0.2014], ["Pd", "2h", 0.5, 0.5, 0.4003], ["Pd", "4i", 0, 0.5, 0.1018], ["Pd", "4i", 0, 0.5, 0.3007], ["Zn", "1a", 0, 0, 0]], "relaxed_in": "r²SCAN", "starting_structure": "a calculated one from the Alexandria database"}, "ground_state": {"method": "r²SCAN", "program": "our DFT code", "energy_above_hull_meV_per_atom": 14, "magnetic_order": "ferromagnetic"}, "notes_on_the_results": {"notes": ["Within 1.5 eV of the Fermi level the density of states, per eV and atom and averaged over about 0.1 eV, is highest (2.37) at the lower end of that range. Within 1.5 eV of the Fermi level it is lowest (0.27) at the upper end of that range."]}, "run_times": {"this_property": ["Our DFT code, r²SCAN single point with density of states (20 atoms, 243 k-points, 1,156-point k-mesh for the density of states, spin-polarised): 3.0 min on 16 vCPUs (Intel Xeon)."]}}